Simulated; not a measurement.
{"material": "amorphous SiO₂/largely crystalline HfO₂ with an oxide layer of 75% Ta and 25% B", "family": "dipole layers between amorphous silica and largely crystalline hafnia", "design": {"dopant": "Ta", "codopant": "B", "share": 25}, "added_cations_1e14_per_cm2": {"B": 1.81, "Ta": 5.44}, "method": "Learned potentials made this structure. NEP89 quenched the two films, and PET-MAD relaxed them, and then, with every mass set to 25 u, melted the middle of the stack at 5000 K, held it at 3200 K for 4.5 ps, cooled it to 1400 K in 9 ps and then to 100 K, and relaxed it. r²SCAN at 500 eV (PAW, Γ point, dipole correction) then relaxed it for up to 12 steps, towards 0.12 eV/Å. Atoms tagged 0 stayed where the potentials put them, and those tagged 2 moved as one body. The undoped stacks' and crystalline oxides' values were calculated beforehand in the DFT code, with the same PAW files. A threshold shift is the vacuum step of a blank, which is the same stack with a layer of HfO₂, less this stack's.", "check_against_measurements": "This method missed its check: for six elements, differences between mean shifts were 0.32 V off, where 0.25 was allowed and predicting no change gives 0.44. That supports a large change's direction, and not its size. The other quantities are unchecked.", "limits": "There is no silicon channel, gate metal or fixed charge, and the layer was put at the interface by hand. The potentials have no explicit long-range electrostatics. PET-MAD's energies favour large dipoles more than r²SCAN's do, so it probably exaggerates differences between layers. The slab's free faces can set its gap. The melt's height is fixed by an assumed volume for each oxide, which the added thickness mostly repeats.", "note": "This is one small glass. Its step scatters from glass to glass by 0.6 to 1.2 V, depending on the layer, so only the mean of many is a prediction. A state's shares are as the DFT code divides it among the atoms, and another division would give other shares.", "zero_of_the_shifts": "The blank only adds HfO₂ to HfO₂, which should shift nothing, yet its vacuum step lies 0.26 ± 0.05 V from that of the stack with no layer, for an unknown cause. So the zero of these shifts is unsure by about that much, and those from the blank were mostly more negative than the measured ones. This layer's mean shift is negative from the blank and positive from the stack with no layer, so the calculation doesn't show which way it moves a threshold.", "threshold_shift_of_all_cells_V": {"mean": -0.189, "standard_error": 0.071, "cells": 127, "mean_from_the_stack_with_no_layer": 0.075}, "r2SCAN": {"vacuum_step_hafnia_less_silica_eV": -1.967, "slab_gap_eV": 3.488, "highest_filled_state_shares": {"O": 0.94, "Si": 0.06, "Hf": 0.0, "Ta": 0.0, "B": 0.0}, "lowest_empty_state_shares": {"O": 0.34, "Si": 0.01, "Hf": 0.01, "Ta": 0.61, "B": 0.04}, "threshold_shift_V": 0.539, "largest_force_left_eV_per_angstrom": 0.119, "dopants": {"B": {"effective_coordination_number": 2.92, "oxygen_bond_angstrom": 1.373, "share_of_its_oxygens_on_Si": 0.17, "share_of_its_oxygens_on_Hf": 0.33}, "Ta": {"effective_coordination_number": 4.44, "oxygen_bond_angstrom": 1.9, "share_of_its_oxygens_on_Si": 0.38, "share_of_its_oxygens_on_Hf": 0.38}}, "Si_O_Si_bridges": 42, "oxygens_on_one_Si": 11, "O_O_bonds": 0}, "structure_from_the_learned_potentials": {"cell_angstrom": [10.5, 10.5, 30.0], "elements": "O Si Si Si O O O Si O O O Si Si O Si O Si Si Si O Si O O Si O O O Si Si O O O O O Si O O Si O O Si O O O O Si O O Si O O O O Si O Si O O O Si Si O O Si O O O O O O O O O O O O O O O Hf O O O Hf O O O Hf O O Hf O Hf O O O O Hf O O O Hf O O Hf O O Hf Hf Hf O O O Hf O Hf O O O O O Hf Hf Hf Hf O O O Hf Hf O O Hf O O O Hf Hf Hf O Hf O O O O Ta O B O O O O O O B Ta Ta O Ta O Ta O O Ta O O O O O O", "tags": "00111100000110111001000110100110001110100111110011010100111110001101111012212111111212121221211121122221122121122121221212122111122212221121222111111111111111111111111111", "positions_angstrom": [[3.377, 3.662, 6.177], [4.443, 4.417, 7.161], [6.935, 6.343, 9.356], [4.781, 1.99, 12.058], [5.572, 4.453, 14.591], [2.277, 5.046, 13.34], [4.053, 10.207, 8.625], [3.452, 9.07, 7.623], [10.32, 10.194, 5.99], [0.429, 7.787, 7.274], [9.6, 4.135, 7.488], [0.701, 5.44, 13.581], [4.95, 10.214, 10.019], [0.727, 4.237, 5.533], [8.615, 9.611, 12.977], [5.375, 2.874, 10.836], [0.412, 7.741, 11.771], [1.226, 7.245, 8.622], [0.24, 4.218, 8.607], [3.474, 2.731, 12.675], [5.361, 7.169, 7.105], [0.87, 9.965, 8.445], [9.397, 2.346, 5.5], [6.516, 8.249, 11.536], [0.766, 1.339, 10.239], [4.699, 8.564, 6.718], [9.011, 0.074, 9.769], [9.644, 3.925, 5.901], [10.428, 0.563, 9.12], [0.127, 6.188, 12.227], [5.205, 8.757, 10.722], [4.219, 6.012, 7.038], [7.773, 5.666, 8.133], [6.551, 6.678, 6.113], [0.302, 2.73, 10.939], [6.151, 5.14, 10.058], [9.996, 3.661, 9.898], [0.819, 9.331, 6.945], [5.739, 1.955, 13.372], [2.749, 7.837, 8.46], [1.814, 3.294, 6.38], [7.471, 7.291, 10.587], [4.421, 0.605, 11.28], [5.282, 9.585, 14.98], [4.267, 7.124, 18.526], [2.802, 4.105, 12.15], [6.019, 4.172, 6.768], [0.948, 5.666, 8.718], [7.731, 10.17, 8.874], [7.856, 9.354, 7.603], [9.992, 1.498, 7.867], [9.678, 8.745, 12.114], [1.41, 1.772, 5.969], [4.845, 4.227, 10.13], [2.364, 9.515, 6.494], [7.235, 5.285, 6.623], [0.691, 6.573, 14.742], [1.57, 3.631, 11.257], [0.782, 7.769, 10.181], [1.236, 8.096, 14.533], [6.38, 3.019, 14.439], [4.112, 3.984, 8.685], [5.928, 7.349, 8.633], [10.37, 1.303, 6.286], [9.0, 0.52, 13.612], [9.857, 2.393, 12.139], [1.483, 3.366, 7.978], [0.076, 8.963, 15.314], [6.412, 0.278, 9.536], [7.885, 3.226, 13.913], [3.796, 4.914, 11.165], [8.346, 4.826, 5.507], [1.727, 1.37, 20.831], [3.398, 5.24, 22.683], [10.397, 10.489, 22.68], [8.499, 1.244, 20.804], [6.897, 7.767, 22.493], [8.639, 3.819, 20.677], [3.796, 0.912, 15.515], [3.256, 7.792, 20.35], [5.116, 6.817, 20.828], [3.292, 4.532, 18.979], [10.462, 6.037, 18.839], [10.398, 3.766, 24.068], [1.684, 6.602, 20.819], [8.646, 2.472, 24.44], [1.36, 3.712, 20.118], [1.647, 1.102, 22.962], [3.441, 1.556, 18.831], [5.147, 7.724, 24.448], [3.398, 3.764, 24.065], [8.787, 8.981, 20.548], [5.149, 1.102, 22.963], [8.338, 4.73, 16.896], [9.586, 8.537, 18.185], [7.065, 1.425, 18.654], [3.396, 2.513, 22.479], [8.543, 10.382, 19.114], [5.275, 1.314, 20.765], [1.651, 4.912, 24.499], [3.397, 10.486, 22.677], [8.648, 6.358, 22.98], [1.647, 2.472, 24.433], [9.331, 2.247, 15.99], [1.362, 4.597, 18.253], [8.648, 10.169, 24.496], [10.398, 5.242, 22.687], [7.047, 7.782, 20.411], [10.397, 9.022, 24.075], [1.866, 0.045, 19.215], [5.16, 3.889, 20.499], [5.148, 2.471, 24.434], [10.39, 2.517, 22.481], [8.645, 5.151, 19.116], [5.148, 4.911, 24.498], [10.455, 7.697, 20.225], [10.389, 7.769, 22.494], [8.645, 7.726, 24.455], [4.479, 9.82, 17.179], [6.896, 2.515, 22.48], [6.936, 3.89, 18.74], [8.647, 1.105, 22.965], [6.886, 2.679, 20.403], [5.15, 6.354, 22.976], [6.899, 3.764, 24.068], [10.383, 0.752, 19.149], [1.344, 9.118, 20.55], [8.342, 10.4, 16.944], [5.145, 0.288, 18.958], [3.398, 9.02, 24.072], [6.9, 5.24, 22.685], [1.649, 10.167, 24.493], [10.265, 2.456, 20.334], [5.146, 10.167, 24.494], [1.645, 7.726, 24.447], [8.649, 4.913, 24.5], [5.245, 5.26, 18.899], [3.303, 2.918, 20.337], [6.898, 9.02, 24.074], [2.026, 8.464, 18.31], [1.648, 6.355, 22.977], [6.898, 10.487, 22.68], [3.395, 7.765, 22.491], [8.72, 6.51, 20.81], [0.952, 1.587, 14.51], [3.072, 7.617, 17.086], [7.312, 9.595, 11.991], [5.261, 5.253, 15.676], [1.779, 3.233, 16.825], [10.418, 4.138, 14.055], [9.796, 3.392, 18.494], [6.133, 7.513, 12.951], [1.489, 8.294, 12.925], [3.791, 9.668, 19.904], [4.5, 10.309, 15.9], [9.6, 2.362, 14.023], [8.032, 2.966, 17.104], [2.178, 6.061, 17.033], [6.265, 8.018, 14.791], [1.516, 0.341, 17.173], [2.034, 1.598, 15.985], [7.004, 6.43, 18.946], [6.55, 2.477, 15.977], [8.991, 8.811, 16.405], [7.402, 7.712, 16.337], [5.057, 6.656, 15.43], [5.139, 4.859, 16.939], [2.622, 8.363, 15.346], [6.59, 9.4, 19.315], [8.098, 8.759, 14.317]]}, "structure_after_r2SCAN": {"cell_angstrom": [10.5, 10.5, 30.0], "elements": "O Si Si Si O O O Si O O O Si Si O Si O Si Si Si O Si O O Si O O O Si Si O O O O O Si O O Si O O Si O O O O Si O O Si O O O O Si O Si O O O Si Si O O Si O O O O O O O O O O O O O O O Hf O O O Hf O O O Hf O O Hf O Hf O O O O Hf O O O Hf O O Hf O O Hf Hf Hf O O O Hf O Hf O O O O O Hf Hf Hf Hf O O O Hf Hf O O Hf O O O Hf Hf Hf O Hf O O O O Ta O B O O O O O O B Ta Ta O Ta O Ta O O Ta O O O O O O", "tags": "00111100000110111001000110100110001110100111110011010100111110001101111012212111111212121221211121122221122121122121221212122111122212221121222111111111111111111111111111", "positions_angstrom": [[3.377, 3.662, 6.177], [4.443, 4.417, 7.161], [6.923, 6.316, 9.338], [4.792, 1.9, 11.995], [5.688, 4.189, 14.518], [2.299, 4.969, 13.375], [4.053, 10.207, 8.625], [3.452, 9.07, 7.623], [10.32, 10.194, 5.99], [0.429, 7.787, 7.274], [9.6, 4.135, 7.488], [0.686, 5.253, 13.55], [4.937, 10.122, 10.016], [0.727, 4.237, 5.533], [8.606, 9.399, 12.937], [5.355, 2.806, 10.776], [0.407, 7.564, 11.739], [1.226, 7.245, 8.622], [0.24, 4.218, 8.607], [3.548, 2.675, 12.702], [5.361, 7.169, 7.105], [0.87, 9.965, 8.445], [9.397, 2.346, 5.5], [6.475, 8.119, 11.508], [0.831, 1.337, 10.185], [4.699, 8.564, 6.718], [9.032, 0.08, 9.814], [9.644, 3.925, 5.901], [10.428, 0.563, 9.12], [0.133, 5.998, 12.178], [5.153, 8.66, 10.736], [4.219, 6.012, 7.038], [7.773, 5.666, 8.133], [6.551, 6.678, 6.113], [0.334, 2.685, 10.925], [6.147, 5.111, 10.046], [10.035, 3.658, 9.918], [0.819, 9.331, 6.945], [5.815, 1.756, 13.238], [2.749, 7.837, 8.46], [1.814, 3.294, 6.38], [7.488, 7.246, 10.554], [4.377, 0.53, 11.241], [5.398, 9.205, 14.883], [4.294, 6.565, 18.41], [2.849, 4.039, 12.184], [6.019, 4.172, 6.768], [0.948, 5.666, 8.718], [7.775, 10.088, 8.93], [7.957, 9.262, 7.674], [9.992, 1.498, 7.867], [9.656, 8.537, 12.076], [1.41, 1.772, 5.969], [4.848, 4.193, 10.125], [2.364, 9.515, 6.494], [7.235, 5.285, 6.623], [0.567, 6.399, 14.7], [1.596, 3.558, 11.326], [0.778, 7.716, 10.17], [1.262, 7.867, 14.465], [6.465, 2.738, 14.358], [4.112, 3.984, 8.685], [5.928, 7.349, 8.633], [10.37, 1.303, 6.286], [9.031, 0.304, 13.521], [9.864, 2.245, 12.074], [1.483, 3.366, 7.978], [0.14, 8.798, 15.195], [6.427, 0.141, 9.574], [7.98, 2.979, 13.906], [3.819, 4.861, 11.191], [8.346, 4.826, 5.507], [1.766, 0.742, 20.671], [3.429, 4.584, 22.524], [10.428, 9.833, 22.521], [8.53, 0.619, 20.653], [6.928, 7.112, 22.334], [8.664, 3.201, 20.548], [3.849, 0.47, 15.387], [3.27, 7.209, 20.183], [5.156, 6.17, 20.667], [3.329, 3.982, 18.898], [10.47, 5.472, 18.698], [10.429, 3.11, 23.91], [1.721, 5.975, 20.638], [8.677, 1.816, 24.281], [1.394, 3.104, 19.998], [1.678, 0.447, 22.804], [3.482, 0.982, 18.681], [5.178, 7.069, 24.289], [3.429, 3.109, 23.906], [8.821, 8.355, 20.393], [5.18, 0.446, 22.804], [8.354, 4.159, 16.818], [9.675, 8.001, 18.022], [7.109, 0.87, 18.508], [3.427, 1.858, 22.32], [8.58, 9.785, 18.988], [5.312, 0.702, 20.63], [1.682, 4.257, 24.34], [3.428, 9.831, 22.518], [8.678, 5.702, 22.821], [1.678, 1.816, 24.274], [9.379, 1.753, 15.888], [1.422, 4.075, 18.173], [8.679, 9.513, 24.338], [10.429, 4.586, 22.528], [7.074, 7.181, 20.26], [10.427, 8.366, 23.916], [1.911, -0.55, 19.012], [5.185, 3.275, 20.397], [5.178, 1.815, 24.276], [10.421, 1.862, 22.323], [8.667, 4.553, 18.982], [5.179, 4.256, 24.339], [10.477, 7.087, 20.089], [10.419, 7.113, 22.335], [8.676, 7.07, 24.296], [4.535, 9.349, 17.043], [6.927, 1.86, 22.321], [6.934, 3.325, 18.631], [8.678, 0.449, 22.806], [6.913, 2.088, 20.27], [5.181, 5.698, 22.817], [6.93, 3.108, 23.909], [10.42, 0.142, 19.008], [1.392, 8.48, 20.337], [8.334, 9.861, 16.844], [5.183, -0.3, 18.838], [3.428, 8.365, 23.913], [6.93, 4.585, 22.526], [1.68, 9.512, 24.335], [10.305, 1.842, 20.18], [5.177, 9.511, 24.336], [1.676, 7.07, 24.288], [8.68, 4.258, 24.342], [5.27, 4.703, 18.829], [3.333, 2.309, 20.206], [6.929, 8.364, 23.915], [2.156, 7.953, 18.073], [1.679, 5.699, 22.818], [6.929, 9.831, 22.521], [3.426, 7.109, 22.332], [8.733, 5.887, 20.668], [1.028, 1.291, 14.365], [3.184, 7.017, 16.879], [7.267, 9.441, 12.011], [5.295, 4.907, 15.626], [1.865, 2.738, 16.754], [10.484, 3.907, 14.031], [9.829, 2.806, 18.384], [6.135, 7.233, 12.851], [1.507, 8.084, 12.867], [3.833, 9.084, 19.766], [4.555, 9.877, 15.786], [9.698, 2.101, 13.96], [8.039, 2.391, 16.999], [2.2, 5.515, 16.872], [6.335, 7.626, 14.697], [1.539, -0.132, 17.003], [2.093, 1.144, 15.858], [7.046, 5.864, 18.787], [6.552, 2.043, 15.838], [9.089, 8.34, 16.252], [7.542, 7.158, 16.122], [5.034, 6.319, 15.434], [5.127, 4.414, 16.843], [2.678, 7.965, 15.245], [6.629, 8.819, 19.197], [8.118, 8.486, 14.243]]}, "run_times": ["melt and quench of 2 cells with the learned potential PET-MAD, 64 runs (170 atoms): 2,229 to 7,857 s each on 4 vCPUs (AMD EPYC, Intel Xeon).", "r²SCAN relaxation, 128 runs (170 atoms): 117 to 1,176 s each on 16 vCPUs (AMD EPYC, Intel Xeon).", "HSE06 single point, 4 runs (170 atoms): 427 to 1,407 s each on 16 vCPUs (AMD EPYC, Intel Xeon)."]}